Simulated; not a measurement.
{"formula": "BaZrMoN4", "space_group": "P2_1/m", "property": "electric field gradients and quadrupole couplings", "method": {"name": "r²SCAN", "program": "dft", "known_error": "In our tests on 74 crystals, 83 quadrupole couplings of various elements lay typically 10% from the measured ones, and within 25% four times in five, though small ones can be far off."}, "notes": ["The gradients are for atoms at rest. Vzz is the tensor's principal value of largest size. A coupling is the size of eQVzz/h, for the isotope's tabulated quadrupole moment Q (Stone, IAEA, INDC(NDS)-0833, 2021). A site's number counts its element's sites in the structure's order.", "The remaining notes are on the crystal's structure and ground state.", "The gap in r²SCAN is typically 20 to 30% too narrow, by our tests."], "values": {"sites": {"Ba": {"Vzz_1e21_V_per_m2": -21.1, "asymmetry": 0.02, "isotope": "137Ba", "quadrupole_coupling_size_MHz": 121, "highest_NQR_line_MHz": 60.3}, "Zr": {"Vzz_1e21_V_per_m2": -9.38, "asymmetry": 0.19, "isotope": "91Zr", "quadrupole_coupling_size_MHz": 39.9, "highest_NQR_line_MHz": 11.9}, "Mo": {"Vzz_1e21_V_per_m2": -12.4, "asymmetry": 0.24, "isotope": "95Mo", "quadrupole_coupling_size_MHz": 6.59, "highest_NQR_line_MHz": 1.95}, "N1": {"Vzz_1e21_V_per_m2": -2.31, "asymmetry": 0.19, "Vzz_axis": "towards a neighbouring Mo", "isotope": "14N", "quadrupole_coupling_size_MHz": 1.14, "highest_NQR_line_MHz": 0.913}, "N2": {"Vzz_1e21_V_per_m2": -2.2, "asymmetry": 0.22, "Vzz_axis": "towards a neighbouring Mo", "isotope": "14N", "quadrupole_coupling_size_MHz": 1.09, "highest_NQR_line_MHz": 0.875}, "N3": {"Vzz_1e21_V_per_m2": -1.43, "asymmetry": 0.56, "Vzz_axis": "at 40° to its shortest bond (to Mo)", "isotope": "14N", "quadrupole_coupling_size_MHz": 0.709, "highest_NQR_line_MHz": 0.631}}}, "structure": {"cell": {"a": 5.767, "b": 5.866, "c": 7.367, "beta": 108.57}, "sites": [["Ba", "2e", 0.225, 0.25, 0.439], ["Zr", "2e", 0.321, 0.25, 0.9635], ["Mo", "2e", 0.7762, 0.25, 0.8472], ["N", "2e", -0.0002, 0.25, 0.0761], ["N", "2e", 0.9757, 0.25, 0.6942], ["N", "4f", 0.4559, 0.5125, 0.1773]], "relaxed_in": "r²SCAN", "starting_structure": "a calculated one from the Alexandria database"}, "ground_state": {"method": "r²SCAN", "program": "dft", "energy_above_hull_meV_per_atom": 63, "magnetic_order": "none"}, "notes_on_the_results": {"notes": ["By Löwdin's projections, N1's p orbital along the axis of Vzz holds 1.33 electrons, and the two across it 1.34 each on average; N2's p orbital along the axis of Vzz holds 1.37 electrons, and the two across it 1.38 each on average; N3's p orbital along the axis of Vzz holds 1.40 electrons, and the two across it 1.39 each on average. These counts move charge from anions to cations, so they compare only between sites with like neighbours, and to about 0.03 electron. In our tests an imbalance of under 0.2 electron followed the gradient poorly."]}, "run_times": {"this_property": ["r²SCAN single point with electric field gradients (14 atoms, 160 k-points): 22 s on 4 vCPUs (AMD EPYC).", "r²SCAN single point (14 atoms, 160 k-points): 31 s on 4 vCPUs (AMD EPYC).", "Together these used 3.5 vCPU-minutes."]}}